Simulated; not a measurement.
{"formula": "Rb3Ce2NdS6", "space_group": "C2/m", "property": "relaxed structure and formation energy", "method": {"name": "r²SCAN+rVV10", "program": "our DFT code", "known_error": "On compounds with a large volume per atom in our tests, it missed measured formation enthalpies by 0.06 eV per atom and volumes by 1.7% on average. Its competing phases and elements may have used any of our builds. Put on one zero, their energies agreed within 0.13 meV per atom in nine of ten, but about one magnetic run in fifty ended in another state."}, "notes": ["A learned potential took the relaxation's first steps, and DFT finished it. No distortion of lower symmetry was looked for, except any that an order of spins or orbitals brings, so the crystal may be unstable against one.", "The hull is built from a list of measured and predicted phases of these elements, in the same method. Most of those were relaxed by a learned potential and then loosely by DFT, which in a few left the potential's cell as it was.", "A label such as Rb1 counts that element's sites, in the structure's order.", "The formation energy is relative to bcc Rb, fcc Ce, double hcp Nd and orthorhombic S₈.", "Our list of phases has no other structure of this formula, so none was compared.", "Nd is calculated as trivalent, with its 4f electrons held in the core, so their moment and levels are left out. Its PAW file is pslibrary's, regenerated with an added f projector that was set by agreement with VASP.", "Holding 4f in the core leaves false steps in formation energy from one lanthanide to the next. The energy above the hull mostly cancels these steps. r²SCAN leaves the 4f electron of trivalent Ce at the Fermi level, which can make an insulator a metal. A partly filled 4f shell has several states in r²SCAN, and a calculation can end in one that is up to 0.1 eV per atom above the lowest. A frozen 4f shell overstates the lanthanides' contraction. In our r²SCAN tests against measured cells, insulators' volumes were typically 2% too large with Pr or Nd and 1 to 2% too small with Dy to Tm, against 0.5% too large with Y, La or Lu.", "Beside the open 4f shell of trivalent Ce, Eu or Yb, the gap in r²SCAN+rVV10 usually opens at the 4f levels, and was 4 to 8 times too narrow in our tests on five oxides.", "r²SCAN+rVV10 can choose the wrong magnetic order, or give one to a crystal that really has none.", "The moment on Ce is the spin alone, without the orbital moment, which opposes the spin and is usually larger."], "caution": "Some of these results are doubtful; see the notes after them.", "structure": {"cell": {"a": 7.318, "b": 12.675, "c": 7.993, "beta": 107.77}, "sites": [["Rb", "2a", 0, 0, 0], ["Rb", "4g", 0, 0.3333, 0], ["Ce", "4h", 0, 0.1667, 0.5], ["Nd", "2d", 0, 0.5, 0.5], ["S", "4i", 0.2344, 0, 0.6996], ["S", "8j", 0.2325, 0.3339, 0.6995]], "relaxed_in": "r²SCAN+rVV10", "before_relaxation": {"source": "a calculated one from the Alexandria database", "space_group": "C2/m", "cell": {"a": 7.348, "b": 12.726, "c": 8.068, "beta": 107.67}, "sites": [["Rb", "2a", 0, 0, 0], ["Rb", "4g", 0, 0.3337, 0], ["Ce", "4h", 0, 0.1667, 0.5], ["Nd", "2d", 0, 0.5, 0.5], ["S", "4i", 0.2317, 0, 0.6962], ["S", "8j", 0.2323, 0.3331, 0.6963]]}}, "values": {"formation_energy_eV_per_atom": -2.13, "energy_above_hull_meV_per_atom": 0, "band_gap_eV": 0.73, "gap_is_direct": false, "least_direct_gap_eV": 0.77, "density_g_per_cm3": 4.11, "volume_Å3_per_atom": 29.42, "magnetic_order_without_the_4f_moments_of_Nd": "ferromagnetic", "kind_of_order_is_decided_in_this_method": false, "net_moment_without_the_4f_moments_of_Nd_μB_per_formula_unit": 2.0, "dimensions_of_bonding": 3, "is_polar": false, "nearest_neighbours_Å": {"Nd–S": 2.87, "Ce–S": 2.88, "Rb–S": 3.34}, "neighbours": {"Rb1": "6 S (4 at 3.34 and 2 at 3.35 Å) [RbS₆ octahedron, angles 78 to 102°]", "Rb2": "6 S (4 at 3.34 and 2 at 3.35 Å) [RbS₆ octahedron, angles 78 to 102°]", "Ce": "6 S at 2.88 Å [CeS₆ octahedron, angles 85 to 95°]", "Nd": "6 S at 2.87 Å [NdS₆ octahedron, angles 85 to 95°]", "S1": "1 Nd at 2.87 Å, 2 Ce at 2.88 Å and 3 Rb (2 at 3.34 and 1 at 3.35 Å)", "S2": "1 Nd at 2.87 Å, 2 Ce at 2.88 Å and 3 Rb (2 at 3.34 and 1 at 3.35 Å)"}, "lowest_mixture_of_other_formulas": [{"formula": "RbCeS2", "space_group": "R-3m", "share_of_atoms": 0.667, "formation_energy_eV_per_atom": -2.128, "structure_is_from": "the Materials Project"}, {"formula": "RbNdS2", "space_group": "R-3m", "share_of_atoms": 0.333, "formation_energy_eV_per_atom": -2.133, "structure_is_from": "the Materials Project"}], "energy_above_that_mixture_meV_per_atom": 0}, "notes_on_the_results": {"notes": ["Through its 6 S, Ce shares edges with 3 Ce and 3 Nd. Through its 6 S, Nd shares edges with 6 Ce. That count leaves out Rb.", "The magnetic order is undecided, since the lowest states are too close to rank with confidence.", "The band gap is indirect, from the zone-boundary point k = (0, 0, 0.5) to the zone-boundary point k = (0, 1, 0). Both edges of the gap belong to the majority spin. The least direct gap within one spin lies at the zone-boundary point k = (0, 1, 0). Here k is in the reciprocal axes of the conventional cell."]}, "run_times": {"relaxation_and_ground_state": ["The learned potential PET-OMat, first guess at the structure, which DFT may not use (12 atoms): 9 s on 4 vCPUs (Intel Xeon).", "Our DFT code, r²SCAN+rVV10 single point, 4 runs (12 atoms, spin-polarised): from 21 s (32 k-points, light settings) to 35 s (24 k-points) on 4 vCPUs (AMD EPYC), summing to 1.8 min.", "Our DFT code, r²SCAN+rVV10 single point, 10 runs (spin-polarised): from 18 s (24 atoms, 21 k-points, light settings) to 88 s (12 atoms, 144 k-points) on 16 vCPUs, summing to 7.8 min.", "Our DFT code, r²SCAN+rVV10 relaxation (12 atoms, 63 k-points, spin-polarised, 5 steps): 2.1 min on 16 vCPUs (Intel Xeon).", "Our DFT code, r²SCAN+rVV10 single point, 2 runs (12 atoms, 32 k-points, light settings): 5 s and 11 s (spin-polarised) on 4 vCPUs (AMD EPYC).", "Our DFT code, r²SCAN+rVV10 single point, 6 runs (24 atoms, spin-polarised, light settings): from 9 s to 96 s (both of those: 18 k-points) on 16 vCPUs, summing to 2.9 min.", "Our DFT code, r²SCAN+rVV10 single point with band energies, 2 runs (12 atoms, 108 k-points, spin-polarised): 67 s (bands at 48 k-points) and 88 s (bands at 137 k-points) on 16 vCPUs (Intel Xeon).", "Together these used 4.3 vCPU-hours."]}}